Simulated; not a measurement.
{"formula": "Ba8BiSb3At4", "space_group": "R-3m", "property": "Mössbauer parameters", "of": {"nucleus": "121Sb"}, "method": {"name": "r²SCAN+rVV10", "program": "dft", "known_error": "In our tests its isomer shifts missed 16 measured ones by 0.5 mm/s on average, and its quadrupole couplings missed 83 measured ones of various elements, three of them Sb's, by 10% in the median."}, "notes": ["The parameters are for atoms at rest. Velocities are for the γ ray of 37.13 keV. The coupling is eQVzz, for the ground level's tabulated quadrupole moment Q of −543 mb (Stone, IAEA, INDC(NDS)-0833, 2021).", "The isomer shift is against InSb, from the density at the nucleus by a straight line that is fitted to the measured shifts of 16 sites. In our tests that line put InSb itself at +0.47 mm/s, and not at zero. How well it ranks similar crystals hasn't been tested.", "Spin–orbit coupling is left out, which can move the gradients at and beside Bi, Sb and At. In our tests it moved some heavy elements' by next to nothing, and Bi's in Bi₂Se₃ by over half.", "The remaining notes are on the crystal's structure and ground state.", "Nearly all the compounds of At from which the hull is built are copies of like elements' compounds, so a missing competing phase is likelier than usual.", "Spin–orbit coupling, left out unless a result names it, is strong in At. In our r²SCAN tests it raised four astatides' formation energies by 0.2 eV per At atom, lowered KAtF₄'s by as much, and narrowed the astatides' gaps by up to 0.9 eV.", "The ground state's two gaps alone don't show whether spin–orbit coupling has inverted the bands.", "Without spin–orbit coupling, the gap in r²SCAN+rVV10 of a compound of Pb, Bi or Po can be far wider than the real one, as it is in PbTe and Bi₂Te₃.", "With spin–orbit coupling a gap in r²SCAN+rVV10 is usually too narrow, unless the bands are inverted, so it needn't be nearer the real one than the gap without."], "structure": {"cell": {"a": 10.174, "c": 25.07}, "sites": [["Ba", "6c", 0, 0, 0.2623], ["Ba", "18h", 0.1655, 0.8345, 0.5952], ["Bi", "3a", 0, 0, 0], ["Sb", "9e", 0.5, 0, 0], ["At", "3b", 0, 0, 0.5], ["At", "9d", 0.5, 0, 0.5]], "relaxed_in": "r²SCAN+rVV10", "starting_structure": "a guess, made by putting other elements into another crystal's structure, with its cell estimated from like compounds, by learned potentials and a fit to DFT's volumes"}, "values": {"sites": {"Sb": {"isomer_shift_mm_per_s": 1.15, "quadrupole_coupling_mm_per_s": -1.99, "Vzz_1e21_V_per_m2": 4.53, "asymmetry": 0.08, "Vzz_axis": "along c"}}}, "ground_state": {"method": "r²SCAN+rVV10", "program": "dft", "energy_above_hull_meV_per_atom": 0, "magnetic_order": "none"}, "notes_on_the_results": {"notes": ["By Löwdin's projections, Sb's valence shell holds 1.53 s and 4.07 p electrons, of which the p orbital along the axis of Vzz holds 1.37 electrons, and the two across it 1.35 each on average. These counts move charge from anions to cations, so they compare only between sites with like neighbours, and to about 0.03 electron. In our tests an imbalance of under 0.2 electron followed the gradient poorly. In a few test crystals an s electron was worth about −19 mm/s of shift, and a p electron +1."]}, "run_times": {"this_property": ["r²SCAN+rVV10 single point with electric field gradients (16 atoms, 4×4×4 k-mesh): 17 s on 16 vCPUs (Intel Xeon).", "r²SCAN+rVV10 single point (16 atoms, 4×4×4 k-mesh): 21 s on 16 vCPUs (AMD EPYC).", "Together these used 10 vCPU-minutes."]}}